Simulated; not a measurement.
{"formula": "GdSF", "space_group": "P4/nmm", "property": "Raman spectrum", "method": {"name": "harmonic modes at Γ, from force constants by displacements in r²SCAN, and Raman tensors by perturbation theory in PBEsol, with Placzek's formula for a powder's areas at 532 nm and 300 K, off resonance", "program": "The DFT code, with our own scripts for the modes, their symmetries and their areas", "known_error": "In our tests on 11 magnets with a gap, ten of them with a U, half of 62 measured Raman lines were met within 1.2%, and nine in ten within 3.8%."}, "notes": ["Strongest means of largest area. Widths aren't calculated, and a narrow line may stand taller.", "At third order the DFT code takes a magnet only in a GGA without a U, whose gap is usually far too narrow, and the response may then be several times too large. So the lines' areas, the permittivity and any longitudinal frequency are unsettled, and nothing that rests on them counts as a value.", "Only a few kinds of bond are examined in naming a mode's motion, so it may also stretch others.", "The magnetic order has less symmetry than the atoms, and the modes are averaged over its domains, so any splitting that it causes is left out.", "Scattering by magnons is left out.", "The remaining notes are on the crystal's structure and ground state.", "The gap in r²SCAN is typically 20 to 30% too narrow, by our tests.", "r²SCAN can choose the wrong magnetic order, or give one to a crystal that really has none."], "caution": "Some of these results are doubtful; see the notes after them.", "values": {"lines_allowed_by_symmetry": 6, "strongest_line_cm-1": null, "strongest_line_percent_of_area": null, "strongest_line_efficiency_1e-9_per_cm_per_sr": null, "total_efficiency_1e-9_per_cm_per_sr": null, "lines": [{"frequency_cm-1": 87, "symmetry": "Eg", "area_percent_of_strongest": null, "kinetic_energy_and_motion": "Gd 96%"}, {"frequency_cm-1": 160, "symmetry": "A1g", "area_percent_of_strongest": null, "kinetic_energy_and_motion": "Gd 99%"}, {"frequency_cm-1": 252, "symmetry": "Eg", "area_percent_of_strongest": null, "kinetic_energy_and_motion": "S 93%"}, {"frequency_cm-1": 268, "symmetry": "B1g", "area_percent_of_strongest": null, "kinetic_energy_and_motion": "F 100%; stretches Gd–F"}, {"frequency_cm-1": 278, "symmetry": "A1g", "area_percent_of_strongest": null, "kinetic_energy_and_motion": "S 99%"}, {"frequency_cm-1": 318, "symmetry": "Eg", "area_percent_of_strongest": null, "kinetic_energy_and_motion": "F 97%; stretches Gd–F"}], "optical_modes_by_where_symmetry_allows_them": {"Raman": "2A1g + B1g + 3Eg", "infrared": "2A2u + 2Eu"}, "mean_electronic_permittivity_in_PBEsol": null}, "structure": {"origin_choice": 2, "cell": {"a": 3.836, "c": 6.859}, "sites": [["Gd", "2c", 0.25, 0.25, 0.2287], ["S", "2c", 0.25, 0.25, 0.6465], ["F", "2a", 0.75, 0.25, 0]], "relaxed_in": "r²SCAN", "starting_structure": "a measured one from the Crystallography Open Database"}, "ground_state": {"method": "r²SCAN", "program": "dft", "energy_above_hull_meV_per_atom": 0, "magnetic_order": "antiferromagnetic"}, "notes_on_the_results": {"notes": ["By the unsettled areas, the line of largest area, at 160 cm⁻¹ and of symmetry A1g, has an efficiency of 262 × 10⁻⁹ per cm and steradian, and 36% of the area of all the lines. Together, they have 735 × 10⁻⁹ per cm and steradian.", "The line at 268 cm⁻¹ is 96% as strong as the strongest, so a small error could make them change places.", "In the vibration at 160 cm⁻¹, with the largest move of an atom taken as 0.1 Å, the first-order changes of length include +0.06 Å for Gd–F (2.48 Å long) and −0.12 to −0.03 Å for Gd–S (2.84 to 2.87 Å long, and changing most at 2.87).", "With a least direct gap of only 1.21 eV in PBEsol, the Raman strengths are rough, and in our test a gap of 1.2 eV gave ZnO the wrong strongest line. They grow fast as a gap narrows, so any error in the gap shows in them, and a laser of 2.33 eV that is near the real gap, or above it, gives other strengths, by resonance.", "A separate calculation of its harmonic spectrum, by frozen waves, found no imaginary mode at its own wavevectors."]}, "run_times": {"this_property": ["r²SCAN finite-difference Γ-point phonons with their ground state (12 atoms, 72 k-points, spin-polarised): 2.4 min on 16 vCPUs (Intel Xeon).", "PBEsol single point, 3 runs (12 atoms, spin-polarised): from 12 s (54 k-points) to 23 s (180 k-points) on 4 vCPUs (Intel Xeon), summing to 48 s.", "PBEsol DFPT Raman tensors and χ⁽²⁾ with their ground state (12 atoms, 54 k-points, 896-point k-mesh for the field's response in a reduced basis, spin-polarised): 67 min on 32 vCPUs (Intel Xeon).", "PBEsol single point with band energies (12 atoms, 180 k-points, bands at 82 k-points, spin-polarised): 19 s on 16 vCPUs (Intel Xeon).", "PBEsol single point with band energies, 3 runs (12 atoms, 180 k-points, spin-polarised): from 23 s (bands at 5 k-points) to 27 s (bands at 6 k-points) on 4 vCPUs (Intel Xeon), summing to 74 s.", "Together these used 36 vCPU-hours."]}}